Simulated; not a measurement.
{"formula": "Bi2ZnTiO6", "space_group": "P4mm", "property": "Bader charges", "method": {"name": "r²SCAN, with Bader's analysis of the density", "program": "our DFT code", "known_error": "In our tests on over 100 crystals, our DFT code's and VASP's mean charges of an element differed by 0.01 e in the median, and by about 0.3 e at most, in perchlorates, where our DFT code's match a calculation with all the electrons."}, "notes": ["Sites are numbered by element in the order of the structure's list, and are given only where an element's atoms differ by 0.05 e or more.", "A Bader charge is not an oxidation state: in a salt it's usually smaller, and in an alloy it also counts how the atoms share the space.", "Our own script averages the atoms' charges, and gives any maximum of the density on a bond between two like atoms of a non-metal or metalloid to those atoms.", "The values leave out spin–orbit coupling.", "The remaining notes are on the crystal's structure and ground state.", "The gap in r²SCAN is typically 20 to 30% too narrow, by our tests.", "With spin–orbit coupling a gap in r²SCAN is usually too narrow, so it needn't be nearer the real one than the gap without."], "structure": {"cell": {"a": 5.257, "c": 4.869}, "sites": [["Bi", "2c", 0.5, 0, 0], ["Zn", "1a", 0, 0, 0.4471], ["Ti", "1b", 0.5, 0.5, 0.4179], ["O", "1a", 0, 0, 0.8335], ["O", "1b", 0.5, 0.5, 0.7812], ["O", "4d", 0.257, 0.257, 0.2765]], "relaxed_in": "r²SCAN", "starting_structure": "a calculated one from the Alexandria database"}, "values": {"mean_charges_e": {"Bi": 1.96, "Zn": 1.34, "Ti": 2.25, "O": -1.25}, "charges_of_unlike_sites_e": {"O1": -1.29, "O2": -1.22, "O3": -1.25}, "mean_basin_volumes_Å3": {"Bi": 18.8, "Zn": 10.0, "Ti": 7.5, "O": 13.2}}, "ground_state": {"method": "r²SCAN", "program": "our DFT code", "energy_above_hull_meV_per_atom": 60, "magnetic_order": "none"}, "notes_on_the_results": {"notes": ["The remaining notes are on the crystal's structure and ground state.", "Another structure of this formula, one from the Materials Project in space group Cm, lies 25 meV per atom below the crystal."]}, "run_times": {"this_property": ["Our DFT code, r²SCAN single point with Bader charges (10 atoms, 288 k-points): 18 s on 4 vCPUs (Intel Xeon)."]}}